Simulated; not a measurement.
{"property": "XPS core-level shifts at a defect", "host": "wurtzite ZnO", "formula": "ZnO", "space_group": "P6_3mc", "defect": "Ag on a site of Zn next to Mg on a site of Zn", "symbol": "Ag_Zn–Mg_Zn(-1)", "charge": -1, "series": ["Core-level shifts of Mg in wurtzite ZnO", "Core-level shifts of Ag in wurtzite ZnO", "Core-level shifts of the host's atoms around a guest on a site of Zn next to Mg on a site of Zn in wurtzite ZnO"], "method": "Every value is calculated by DFT, and not measured, in the plane-wave PAW program VASP 6.6.1. The cell has 140 sites, on a lattice from r²SCAN in our DFT code, with one mean-value k-point, a cutoff of 410 eV, a finer grid for the density than usual and the PAW files Ag, Mg_GW, O and Zn. The start is the lowest state of this charge in an earlier search of many sites, shapes and spins, in r²SCAN and HSE06. Its relaxation is in the meta-GGA r²SCAN, as a closed shell. That state's bonds, charges and core levels are used to choose at most three atoms, within 5.5 Å of the defect. On that structure, r²SCAN, the screened hybrid HSE06 and the GGA PBEsol give each one's binding energy as the difference of two total energies (ΔSCF), without and with a whole core hole. Its electron leaves the cell, the valence electrons relax, and the atoms and the other core electrons are held. The hole has no spin, and there is no spin–orbit coupling. Such an energy holds a constant of the PAW file, so only its shift is given, from a reference in the same supercell. Our own code aligns each cell with the perfect one by its far atoms' core levels, and takes out the potential of a charged defect's images, as Kumagai and Oba's point charges (Phys. Rev. B 89, 195205) in the crystal's calculated static permittivity. Bader charges are from critic2, with the smooth valence density summed in the whole density's basins, so they can differ from all-electron ones. The warm-ups start from neutral atoms' density, which in a charged cell draws a harmless warning from VASP's mixer (BRMIX).", "definitions": "A positive shift is to a higher binding energy. It's that between two peaks of one sample, with one Fermi level, in the limit of few defects. A defect that moves the Fermi level also moves all the peaks together, which isn't counted. A charged defect's own potential is counted, with no screening by free carriers or by a nearby defect of the other sign. The initial-state part is from the Kohn–Sham core level in the ground state, and the screening part is the rest, which is negative where the electrons screen the hole better than at the reference. The final state is the one that an SCF with a closed shell reached, and there are no satellites, widths or intensities. Few atoms lie beside a dilute defect, so a shift doesn't show that its peak could be seen. A small v is a vacancy.", "lab_check": "This method missed its lab check, whose mark was a mean miss of 25%. On 36 shifts of a host's atom with one or two known bonds changed, r²SCAN's mean miss was 0.63 eV, or 56% of the measured shifts' mean size (59% in HSE06 and 52% in PBEsol). Of the 34 that were measured at 0.3 eV or more, it gave 33 the right sign and 1 almost no shift, but it gave the smaller shift of Si–H in silicon the wrong sign. All are lines of O, C, Si, Ge or As, so no metal's line was checked, and none was measured at a lone defect in a bulk crystal. They are of the same bond at a surface, at an interface or in a film, where its strain, screening and charge differ. Our shift was too large in 13 of the 14 where our defect was charged (mostly O–H), and too small in 15 of the 22 where it was neutral. On 6 shifts between two forms of a guest, mostly in heavily doped or implanted samples, r²SCAN's mean miss was 2.55 eV (89%), with every sign right. Most of that miss is from two shifts in SiO₂ between forms of opposite charge, which it made about 2.5 times too large.", "known_error": "In our tests in r²SCAN, a cell about twice as large moved 35 shifts at 16 charged defects by a mean 0.02 eV (1.5% of their mean size) and at most 0.08, and 12 shifts at 6 neutral ones by a mean 0.04 eV (6%) and at most 0.15, at a deep defect in silicon. A cutoff of 600 eV with harder PAW files for the light elements moved 20 shifts by a mean 0.01 eV (0.7%). Like atoms' core levels in the perfect cells differ by up to 0.04 eV, and mostly by under 0.01, so a shift of under 0.1 eV means little. Searching 61 defects again, with three times the random moves, found a lower state at 7 of their 183 stable charges (4%).", "notes": ["In our test on one pair of gas molecules, the frozen core of this PAW file for Mg made the Mg 2p shift 13% larger than all-electron ΔSCF's in PySCF."], "lines": [{"line": "Mg 2p", "atom": "Mg1", "which": "the defect's own Mg", "neighbours_in_r²SCAN": "4 O at 1.91 to 1.96 Å", "Bader_charge_in_r²SCAN_e": 1.66, "against": "the line of Mg_Zn(0) in the same crystal", "shift_eV": {"r²SCAN": -0.55, "HSE06": -0.56, "PBEsol": -0.53}, "agreement_between_methods": "The three methods agree on the sign. They span 0.03 eV, or 5% of their mean size.", "parts_in_r²SCAN_eV": {"initial_state": -0.52, "screening": -0.03}, "alignment_and_images_included_in_r²SCAN_eV": -0.27, "reference_sites_in_r²SCAN": [{"neighbours": "4 O at 1.95 to 1.96 Å", "Bader_charge_e": 1.66}]}, {"line": "Ag 3d", "atom": "Ag2", "which": "the defect's own Ag", "neighbours_in_r²SCAN": "4 O at 2.28 to 2.30 Å", "Bader_charge_in_r²SCAN_e": 0.54, "against": "the line of Ag_Zn(-1) in the same crystal", "shift_eV": {"r²SCAN": 0.05, "HSE06": 0.05, "PBEsol": 0.05}, "agreement_between_methods": "The three methods agree that it's within 0.1 eV of zero. They span 0.00 eV.", "parts_in_r²SCAN_eV": {"initial_state": 0.04, "screening": 0.01}, "alignment_and_images_included_in_r²SCAN_eV": 0.03, "reference_sites_in_r²SCAN": [{"neighbours": "4 O at 2.28 to 2.30 Å", "Bader_charge_e": 0.54}]}, {"line": "O 1s", "atom": "O3", "which": "the O whose bonds the defect changes most, or one of several such, which is on or near a site of its own, 1.9 Å from the nearest part of the defect", "neighbours_in_r²SCAN": "1 Mg at 1.91 Å, 2 Zn at 1.91 Å and 1 Ag at 2.28 Å", "Bader_charge_in_r²SCAN_e": -1.33, "against": "the line of O in the perfect crystal", "shift_eV": {"r²SCAN": -1.18, "HSE06": -1.2, "PBEsol": -1.14}, "agreement_between_methods": "The three methods agree on the sign. They span 0.06 eV, or 5% of their mean size.", "parts_in_r²SCAN_eV": {"initial_state": -1.24, "screening": 0.06}, "alignment_and_images_included_in_r²SCAN_eV": -0.26, "reference_sites_in_r²SCAN": [{"neighbours": "4 Zn at 1.97 to 1.98 Å", "Bader_charge_e": -1.27}]}], "structure_in_r²SCAN": {"shape": "One Mg lies on a 4-fold site of Zn, with 4 O at 1.91 to 1.96 Å. One Ag lies on a 4-fold site of Zn, with 4 O at 2.28 to 2.30 Å. Those two atoms are 3.29 Å apart.", "largest_force_eV_per_Å": 0.03, "triplet_above_the_closed_shell_at_this_structure_and_k_point_eV": 1.85, "nearest_and_most_shifted_atoms": {"columns": "atom, x, y and z (Å from the defect's middle), Bader charge (e), and initial-state shift (eV; Ag 3d, Mg 2p, O 1s and Zn 2p) from its own site in the perfect crystal, or for one of the defect's own atoms from its reference", "rows": ["Mg1 0.003 0.919 -1.364 +1.66 -0.52", "Ag2 -0.002 -0.919 1.364 +0.54 +0.04", "O3 0.003 1.201 0.523 -1.33 -1.24", "O4 1.622 1.839 -1.979 -1.35 -0.58", "O5 -1.617 1.840 -1.979 -1.35 -0.58", "O6 0.001 -0.947 -1.968 -1.36 -0.55", "O7 0.000 -0.961 3.646 -1.25 -0.84", "O8 -1.840 -2.035 0.547 -1.24 -0.94", "O9 1.842 -2.033 0.550 -1.25 -0.95", "Zn10 0.005 0.943 3.919 +1.27 -0.42", "Zn11 1.625 1.844 -3.944 +1.26 -0.26", "Zn12 -1.621 1.845 -3.943 +1.26 -0.26", "Zn13 -0.001 -0.969 -3.938 +1.26 -0.24", "Zn14 -1.647 -1.919 3.915 +1.27 -0.42", "O15 0.001 0.905 -4.560 -1.28 -0.24", "Zn16 1.645 -1.919 3.914 +1.27 -0.42", "Zn17 -1.619 1.865 1.288 +1.27 -0.50"]}, "references": {"Ag_Zn(-1)": "One Ag lies on a 4-fold site of Zn, with 4 O at 2.28 to 2.30 Å.", "Mg_Zn(0)": "One Mg lies on a 4-fold site of Zn, with 4 O at 1.95 to 1.96 Å."}, "primitive_cell_Å": ["3.2354 0.0000 0.0000", "-1.6177 2.8020 0.0000", "0.0000 0.0000 5.2115"], "supercell_matrix": [[2, 4, -1], [1, -3, -1], [-4, -3, -1]], "nearest_image_Å": 12.4}, "run_times": ["r²SCAN relaxation in VASP, with core levels and a triplet's single point, 3 runs (140 atoms): 430 to 954 s each on 16 vCPUs (AMD EPYC).", "r²SCAN relaxation of the perfect cell in VASP, with core levels (140 atoms): 606 s on 16 vCPUs (AMD EPYC).", "r²SCAN single point in VASP, and its Bader charges in critic2, 4 runs (140 atoms): 339 to 525 s each on 16 vCPUs (AMD EPYC).", "r²SCAN single points without a core hole and with each, in VASP, from a semilocal warm-up, 4 runs (140 atoms): 548 to 1,777 s each on 16 vCPUs (AMD EPYC, Intel Xeon).", "HSE06 single point without a core hole, in VASP, from a semilocal warm-up, 4 runs (140 atoms): 999 to 1,617 s each on 16 vCPUs (AMD EPYC, Intel Xeon).", "HSE06 single point with a core hole, in VASP, from a semilocal warm-up, 6 runs (140 atoms): 1,127 to 1,996 s each on 16 vCPUs (AMD EPYC, Intel Xeon).", "PBEsol single points without a core hole and with each, in VASP, from a semilocal warm-up, 4 runs (140 atoms): 322 to 929 s each on 16 vCPUs (AMD EPYC, Intel Xeon).", "PBEsol single point without a core hole, in VASP, from a semilocal warm-up (140 atoms): 241 s on 16 vCPUs (AMD EPYC)."]}